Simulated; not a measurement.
{"formula": "C8H12NO5PS2", "space_group": "P2_1/m", "property": "refractive index and optical absorption", "method": {"name": "r²SCAN+rVV10 by independent particles, moved to HSE06's gap, without excitons, local fields, phonons or spin–orbit coupling", "program": "dft", "known_error": "In our tests on three crystals of molecules or rare-gas atoms the refractive index was 6 to 9% too high, partly because their relaxed cells are denser than the measured ones."}, "notes": ["Local fields, which are strong in a molecule or a molecular ion, would lower the index most along its bonds, and can halve the birefringence, though they hardly changed a carbonate's.", "The onsets rest on HSE06's gap, which is too narrow in such crystals, and leave out excitons, which lower a real edge and so take back much of that error, or reverse it. In our two tests, that gap lay 0.3 and 0.4 eV above the measured edge of absorption.", "The remaining notes are on the crystal's structure and ground state.", "In a crystal of molecules, the gap in r²SCAN+rVV10 was typically 35 to 45% narrower than by G₀W₀ in our tests."], "structure": {"cell": {"a": 6.434, "b": 8.425, "c": 11.624, "beta": 107.83}, "sites": [["C", "2e", 0.0933, 0.25, 0.2908], ["C", "2e", 0.2329, 0.25, 0.0905], ["C", "4f", 0.1241, 0.1059, 0.2405], ["C", "4f", 0.195, 0.106, 0.1392], ["C", "4f", 0.3321, 0.0494, 0.6517], ["H", "4f", 0.0941, -0.0041, 0.2808], ["H", "4f", 0.1718, 0.1047, 0.6323], ["H", "4f", 0.2221, -0.0049, 0.0987], ["H", "4f", 0.3297, 0.6487, 0.9235], ["H", "4f", 0.4501, 0.1128, 0.7241], ["H", "4f", 0.384, 0.0464, 0.571], ["P", "2e", 0.7807, 0.25, 0.39], ["O", "2e", 0.0343, 0.25, 0.3968], ["O", "4f", 0.2919, 0.102, 0.9071], ["O", "4f", 0.3259, 0.6095, 0.697], ["N", "2e", 0.6139, 0.25, 0.0292], ["S", "2e", 0.3489, 0.25, 0.9713], ["S", "2e", 0.7529, 0.25, 0.5496]], "relaxed_in": "r²SCAN+rVV10", "starting_structure": "a measured one from the Crystallography Open Database"}, "values": {"refractive_index_at_long_wavelengths": 1.7, "electronic_permittivity": 2.89, "refractive_index_at_589_nm": 1.73, "refractive_index_at_589_nm_by_polarisation": {"at 36° from a": 1.58, "along b": 1.75, "at 18° from c": 1.85}, "birefringence_at_long_wavelengths": 0.239, "birefringence_at_589_nm": 0.268, "abbe_number": 33, "onset_of_direct_absorption_at_1_per_μm_eV": 5.3, "onset_above_band_gap_eV": 0.03, "onset_of_direct_absorption_at_10_per_μm_eV": 5.38, "direct_absorption_at_589_nm_per_μm": 0, "efficiency_of_an_ideal_solar_cell_0.5_μm_thick_by_direct_absorption_percent": 0.0}, "ground_state": {"method": "r²SCAN+rVV10", "program": "dft", "energy_above_hull_meV_per_atom": 250, "magnetic_order": "none"}, "notes_on_the_results": {"notes": ["Every transition is moved up by 0.86 eV, which makes the least direct gap 5.30 eV, as in HSE06. The band gap in HSE06 is 5.27 eV, and without phonons nothing is absorbed between the two.", "The transition across r²SCAN+rVV10's least direct gap, at Γ, is weak: its Kane energy 2|p|²/m is 0.06 eV, as a mean over polarisations. The first transition at that point whose mean Kane energy is 1 eV or more lies 0.17 eV higher. But absorption is strong just above that gap, so the transition across the least direct gap doesn't describe the edge.", "Some polarisation reaches 1 per μm at 5.30 eV, and at 5.40 eV all of them do, a spread of 0.11 eV. The first polarisation lies at 29° from c and the last at 40° from a, 83° apart.", "Up to 12 eV, the mean ε₂, smoothed by 0.1 eV, has peaks of 4.2 at 5.9 eV and 2.6 at 7.9 eV.", "The remaining notes are on the crystal's structure and ground state.", "Its volume ends 8% smaller than in the measured structure from which it began. The calculation leaves out thermal and zero-point expansion."]}, "run_times": {"this_property": ["HSE06 single point with band energies (58 atoms, 12 k-points, bands at 6 k-points): 31 s on 16 vCPUs (AMD EPYC).", "r²SCAN+rVV10 single point with independent-particle optics (58 atoms, 36 k-points, 239 bands, k·p interpolation between the k-points): 48 s on 16 vCPUs (AMD EPYC).", "r²SCAN+rVV10 single point with independent-particle optics (58 atoms, 36 k-points, 1 k-point for the optics, 89 empty bands): 32 s on 16 vCPUs (AMD EPYC).", "Together these used 30 vCPU-minutes."]}}